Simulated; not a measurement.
{"formula": "V2FeAl", "space_group": "I4/mmm", "property": "magnetocrystalline anisotropy and orbital moments", "method": {"name": "r²SCAN with spin–orbit coupling, in the projected form, by second variation, summed by tetrahedra, without the spins' canting", "program": "dft", "known_error": "On 20 ferromagnetic metals in our tests, given their measured structures and orders, it had the measured easy direction for 16 and the anisotropy constant within a factor of two for 10, but another order can reverse its sign. r²SCAN has no unique form for spins that can tilt. On 60 random magnets with small cells, in the DFT code but with smearing, older PAW data and coarser k-meshes, the spin–orbit part in its multicollinear form, which we trust less, differed from the projected form's by a median of 21%, and had the other sign for 6."}, "notes": ["The anisotropy is for 0 K, and includes the dipolar energy. We haven't tested the orbital moments against measurements.", "The remaining notes are on the crystal's structure and ground state.", "r²SCAN puts the magnetic metals Cr, Fe and Co too low in energy beside many of their compounds, so one that has been made can seem unstable, most of all where that element is among its competing phases.", "r²SCAN can give a metal moments that are too large, or that the real one lacks, and can choose the wrong order."], "values": {"anisotropy_constant_MJ_per_m3": -0.29, "anisotropy_energy_meV_per_magnetic_atom": -0.032, "easy_plane_at_right_angles_to": "c", "direction_is_clear_of_the_k_point_error": true, "field_that_turns_it_out_of_the_plane_T": 1.2, "spin_magnetisation_T": 0.59, "orbital_moments_μB": {"spins along c": {"V1": -0.013, "V2": -0.013, "Fe": 0.054}, "spins along a": {"V1": -0.007, "V2": -0.017, "Fe": 0.054}}}, "structure": {"cell": {"a": 4.194, "c": 12.006}, "sites": [["V", "4c", 0, 0.5, 0], ["V", "4e", 0, 0, 0.1302], ["Fe", "4d", 0, 0.5, 0.25], ["Al", "4e", 0, 0, 0.368]], "relaxed_in": "r²SCAN", "starting_structure": "a calculated one from the Alexandria database"}, "ground_state": {"method": "r²SCAN", "program": "dft", "energy_above_hull_meV_per_atom": 59, "magnetic_order": "ferrimagnetic"}, "notes_on_the_results": {"notes": ["In the calculated order, spins are opposed in all of the Fe–V2 pairs at 2.54 Å and in all of the V1–V2 pairs at 2.62 Å. An element's sites are numbered as they come in the structure. The real crystal's pattern can be another.", "Spin–orbit coupling is added to the collinear state by second variation. In r²SCAN the spin moments within atomic spheres are V1 1.14, V2 −0.87, Fe 2.47 μB. The magnetic atoms are taken to be those of V1, V2 and Fe.", "The spins lie in the plane at right angles to c. Along c they cost 0.0321 meV per magnetic atom more, so K = −0.292 MJ/m³, to within about 0.014 from the k-points and how they are summed.", "In meV per magnetic atom, the energy along a less that along c is made of −0.0311 from spin–orbit coupling in second variation with smearing, +0.0007 from removing the smearing and −0.0017 from the dipolar fields between the atoms (without a sample's shape). Half the change in each element's spin–orbit energy is V −0.0182, Fe −0.0125, Al +0.0011. That splits what two elements cause together equally between them, and would add up to the first part if second order were exact.", "Orbital moments are means over a site's atoms, projected on orthogonalised (Löwdin) atomic orbitals, in second variation, and positive where parallel to the atom's spin.", "As a magnet it has no easy axis, and so no magnetic hardness.", "The dipolar part is summed over the spin density of the run without spin–orbit coupling. It leaves out each atom's field on itself, taking an atom to be all the points that lie nearest to it.", "In its projected form, r²SCAN sees the spin density only along the direction that is being tested, so a tilt of the spins away from that direction has no exchange field. Symmetry lets the spins cant when they lie along some of these directions. The projected form leaves out the energy of that canting, which can exceed the whole anisotropy, and reverse its sign.", "The finest k-mesh has 3,888 points. The directions' energies are summed on it by tetrahedra, which have no smearing but converge more slowly with the k-mesh. The density, the spin and orbital moments and the elements' shares have a Gaussian smearing of 0.1 eV. The PAW data and the cutoff, of 561 eV, are the defaults of the DFT code."]}, "run_times": {"this_property": ["r²SCAN single point (8 atoms, 486 k-points, spin-polarised): 16 s on 4 vCPUs (Intel Xeon).", "NumPy and SciPy, dipolar sum over the spin density: 4 s on 4 vCPUs (Intel Xeon).", "r²SCAN single point with force-theorem magnetic anisotropy, continued from the converged state (8 atoms, 486 k-points, 3,888-point k-mesh for the non-self-consistent bands, spin-polarised): 2.0 min on 4 vCPUs (Intel Xeon).", "Together these used 9.4 vCPU-minutes."]}}